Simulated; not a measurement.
{"formula": "YFeF5", "space_group": "C2/c", "property": "magnetic ordering temperature, exchange couplings and magnons", "method": {"name": "r²SCAN+U (U = 2.5 eV on Fe) fit to collinear orders' energies, with a classical Monte Carlo", "program": "The DFT code and UppASD 6.0.2", "known_error": "On oxides and fluorides with a U it was mostly too low, and came within a quarter of the measured ordering temperature for 7 of 9 in our first test but only 1 of 11 in a second, where it gave 0.1 to 2 times the measured one, and it was far too high for a ferromagnetic iodide."}, "notes": ["These values belong to the calculated collinear order, which may well not be the real one, and another order would have others.", "The couplings are from the energies of collinear orders, with the relaxed crystal held. 15 runs were made, in cells of up to 28 atoms. The k-meshes have 24 to 48 points.", "The Curie–Weiss temperature is much rougher than an ordering temperature, and can have the wrong sign where couplings compete.", "A coupling's neighbours are the number of such pairs that an atom of its first site has, on average.", "With the same couplings, quantum spins S would have mean-field and Curie–Weiss temperatures (S + 1)/S times as large as these classical ones.", "With a U the couplings and magnons may still be too strong. Classical spins order too low, which can hide that in the temperature.", "The remaining notes are on the crystal's structure and ground state.", "In our tests on five chlorides and bromides, the gap in r²SCAN with a U was up to 1.5 eV too narrow. We have tested no fluoride, whose gap may be several eV too narrow.", "r²SCAN+U can choose the wrong magnetic order, or give one to a crystal that really has none."], "caution": "Some of these results are doubtful; see the notes after them.", "values": {"neel_temperature_K": null, "mean_field_temperature_K": 8.7, "curie_weiss_temperature_K": -8.7, "model_keeps_the_order": true, "magnon_bandwidth_meV": 1.1, "fastest_magnon_speed_km_per_s": 0.64, "mean_spins_with_what_they_induce_μB": {"Fe": 4.0}, "chief_couplings": [{"pair": "Fe–Fe", "distance_Å": 3.77, "neighbours": 2, "spins": "opposed", "J_meV": -1.13}]}, "structure": {"cell": {"a": 9.003, "b": 6.804, "c": 7.532, "beta": 114.16}, "sites": [["Y", "4e", 0, 0.4492, 0.25], ["Fe", "4a", 0, 0, 0], ["F", "4e", 0, 0.1238, 0.25], ["F", "8f", 0.0094, 0.3179, 0.9645], ["F", "8f", 0.2394, 0.0263, 0.6256]], "relaxed_in": "r²SCAN+U (U = 2.5 eV on Fe)", "starting_structure": "a calculated one from the Alexandria database"}, "ground_state": {"method": "r²SCAN+U", "program": "dft", "energy_above_hull_meV_per_atom": 62, "magnetic_order": "antiferromagnetic"}, "notes_on_the_results": {"notes": ["They are fitted to E = −Σ J e·e over pairs of unit vectors, so a positive J favours parallel spins. There are 6 couplings, out to 7.5 Å, which take in those of longer bonds. Of the couplings, 5 are too small to tell from none, and taken as none. The fit misses the energies by 0.03 meV per spin, where those energies span 2.3 meV per spin. So large a misfit could hide weak couplings that matter, so the results are rough.", "All of one atom's couplings add up to: Fe +2.26 meV. In such a sum each counts as positive where it favours this order. In the model, parallel spins lie 2.3 meV per spin above this order, with the structure held.", "In the model this order is stable against every small turn, so no spiral, canting or other order lies lower.", "In a classical Monte Carlo (UppASD) it orders at 0.30 K, against 8.7 K in mean field. Its couplings of over a twentieth of the strongest join the spins only into chains. The Monte Carlo's figure then rests on what little holds the order together, and on the shape of the sample that was simulated, so it isn't given as a value. Whether and where the real crystal orders would also depend on quantum fluctuations and on the anisotropy, which is left out.", "The magnons are from linear spin-wave theory without anisotropy. The long waves' speed in the slowest direction couldn't be settled."]}, "run_times": {"this_property": ["r²SCAN+U single point, 2 runs (14 atoms, 48 k-points, spin-polarised): 19 to 20 s each on 4 vCPUs (AMD EPYC).", "r²SCAN+U single point, 13 runs (28 atoms, spin-polarised): from 12 s (24 k-points) to 24 s (30 k-points) on 16 vCPUs (AMD EPYC), summing to 3.5 min.", "UppASD, classical Heisenberg Monte Carlo temperature scan with the model's ground state and spin waves (2 spins and 2 couplings per cell, supercells of some thousands of spins): 22 s on 16 vCPUs (AMD EPYC).", "Together these used 65 vCPU-minutes."]}}